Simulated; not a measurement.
{"formula": "Ti2Ge3Si", "space_group": "C222_1", "property": "Raman spectrum", "method": {"name": "harmonic modes at Γ, from force constants by perturbation theory in r²SCAN", "program": "The DFT code, with our own scripts for the modes and their symmetries", "known_error": "In our tests on 8 metals, half of 23 measured Raman lines were met within 2.1%, but three were 13 to 15% off."}, "notes": ["Only a few kinds of bond are examined in naming a mode's motion, so it may also stretch others.", "The lines' areas aren't calculated.", "The k-points can move a metal's low modes far: in our tests a denser mesh raised one by half in one metal, and made a large imaginary one real in another."], "caution": "Some of these results are doubtful; see the notes after them.", "structure": {"cell": {"a": 4.967, "b": 8.526, "c": 8.701}, "sites": [["Ti", "4a", 0.2468, 0, 0], ["Ti", "4b", 0, 0.2484, 0.25], ["Ge", "4b", 0, 0.5824, 0.25], ["Ge", "8c", 0.2443, 0.1661, 0.5032], ["Si", "4b", 0, 0.9156, 0.25]], "relaxed_in": "r²SCAN", "starting_structure": "an ordered model of a disordered alloy, made by putting other elements into a structure from the Materials Project or the Crystallography Open Database and relaxing it with the learned potential PET-OMat"}, "values": {"lines_allowed_by_symmetry": 33, "strongest_line_cm-1": null, "strongest_line_percent_of_area": null, "strongest_line_efficiency_1e-9_per_cm_per_sr": null, "total_efficiency_1e-9_per_cm_per_sr": null, "lines": [{"frequency_cm-1": 89, "symmetry": "B1", "kinetic_energy_and_motion": "Ge 81%, Ti 17%"}, {"frequency_cm-1": 97, "symmetry": "A", "kinetic_energy_and_motion": "Ge 69%, Ti 21%"}, {"frequency_cm-1": 113, "symmetry": "B3", "kinetic_energy_and_motion": "Ge 78%, Ti 17%"}, {"frequency_cm-1": 130, "symmetry": "B2", "kinetic_energy_and_motion": "Ge 93%"}, {"frequency_cm-1": 133, "symmetry": "A", "kinetic_energy_and_motion": "Ge 97%"}, {"frequency_cm-1": 140, "symmetry": "B1", "kinetic_energy_and_motion": "Ge 91%"}, {"frequency_cm-1": 143, "symmetry": "B3", "kinetic_energy_and_motion": "Ge 94%"}, {"frequency_cm-1": 154, "symmetry": "B1", "kinetic_energy_and_motion": "Ge 80%, Ti 20%"}, {"frequency_cm-1": 160, "symmetry": "B2", "kinetic_energy_and_motion": "Ge 58%, Si 31%"}, {"frequency_cm-1": 164, "symmetry": "B3", "kinetic_energy_and_motion": "Ge 92%"}, {"frequency_cm-1": 167, "symmetry": "A", "kinetic_energy_and_motion": "Ge 81%"}, {"frequency_cm-1": 177, "symmetry": "B1", "kinetic_energy_and_motion": "Ge 50%, Si 27%, Ti 24%"}, {"frequency_cm-1": 179, "symmetry": "A", "kinetic_energy_and_motion": "Ge 86%"}, {"frequency_cm-1": 193, "symmetry": "B3", "kinetic_energy_and_motion": "Ge 77%, Ti 22%"}, {"frequency_cm-1": 203, "symmetry": "B1", "kinetic_energy_and_motion": "Ti 44%, Ge 40%, Si 17%; stretches Ti–Ge"}, {"frequency_cm-1": 212, "symmetry": "B2", "kinetic_energy_and_motion": "Ti 53%, Ge 43%; stretches Ti–Ge"}, {"frequency_cm-1": 218, "symmetry": "A", "kinetic_energy_and_motion": "Ge 44%, Si 41%; stretches Ge–Si and Ti–Ge"}, {"frequency_cm-1": 222, "symmetry": "B2", "kinetic_energy_and_motion": "Ti 48%, Ge 44%; stretches Ti–Ge"}, {"frequency_cm-1": 223, "symmetry": "B2", "kinetic_energy_and_motion": "Ge 86%"}, {"frequency_cm-1": 248, "symmetry": "B1", "kinetic_energy_and_motion": "Ti 84%; stretches Ti–Ge"}, {"frequency_cm-1": 250, "symmetry": "B3", "kinetic_energy_and_motion": "Ge 46%, Si 28%, Ti 27%; stretches Ti–Ge"}, {"frequency_cm-1": 254, "symmetry": "B2", "kinetic_energy_and_motion": "Ti 48%, Si 42%"}, {"frequency_cm-1": 255, "symmetry": "B1", "kinetic_energy_and_motion": "Ti 42%, Si 33%, Ge 25%; stretches Ti–Ge"}, {"frequency_cm-1": 256, "symmetry": "A", "kinetic_energy_and_motion": "Ti 84%; stretches Ti–Ge"}, {"frequency_cm-1": 265, "symmetry": "B3", "kinetic_energy_and_motion": "Ti 54%, Si 24%, Ge 22%; stretches Ti–Ge"}, {"frequency_cm-1": 265, "symmetry": "A", "kinetic_energy_and_motion": "Ti 58%, Si 26%, Ge 16%"}, {"frequency_cm-1": 282, "symmetry": "B2", "kinetic_energy_and_motion": "Ti 94%"}, {"frequency_cm-1": 285, "symmetry": "B1", "kinetic_energy_and_motion": "Si 43%, Ti 37%, Ge 20%; stretches Ge–Si and Ti–Ge"}, {"frequency_cm-1": 289, "symmetry": "B3", "kinetic_energy_and_motion": "Ti 62%, Si 20%, Ge 18%; stretches Ti–Ge"}, {"frequency_cm-1": 294, "symmetry": "B3", "kinetic_energy_and_motion": "Ti 71%, Si 23%; stretches Ti–Ge"}, {"frequency_cm-1": 319, "symmetry": "B1", "kinetic_energy_and_motion": "Ti 64%, Ge 31%; stretches Ti–Ge"}, {"frequency_cm-1": 346, "symmetry": "B3", "kinetic_energy_and_motion": "Si 80%, Ti 16%; stretches Ge–Si"}, {"frequency_cm-1": 361, "symmetry": "B1", "kinetic_energy_and_motion": "Si 61%, Ti 31%; stretches Ge–Si and Ti–Ge"}], "optical_modes_by_where_symmetry_allows_them": {"Raman": "7A", "Raman and infrared": "10B1 + 7B2 + 9B3"}}, "ground_state": {"method": "r²SCAN", "program": "dft", "energy_above_hull_meV_per_atom": 77, "magnetic_order": "none"}, "notes_on_the_results": {"notes": ["In r²SCAN the crystal has no gap, so any laser would be in resonance.", "A separate calculation of its harmonic spectrum, by frozen waves, found no imaginary mode at its own wavevectors."]}, "run_times": {"this_property": ["r²SCAN DFPT Γ-point phonons with their ground state (12 atoms, 500 k-points): 27 min on 16 vCPUs (AMD EPYC)."]}}